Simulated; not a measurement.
{"formula": "LiCuMnCl6", "space_group": "P4_2nm", "property": "effective masses", "method": {"name": "r²SCAN+U without spin–orbit coupling or phonons, as the bare bands' conductivity masses, averaged over each edge's carriers at 300 K", "program": "The DFT code and BoltzTraP2 26.3.1"}, "notes": ["A carrier's mass is the harmonic mean over directions.", "The distance to the next band is the least at one k-point, among the states within 0.1 eV of the edge.", "The moments are held in their order, which a real crystal may have lost at 300 K. Another order, even of nearly the same energy, can halve or double a heavy mass.", "These masses can depend strongly on the U, and with the same U two codes differed by a quarter in one of our tests. Real carriers in such a crystal may hop as small polarons, which are left out.", "Coordinates of k are in the reciprocal axes of the conventional cell.", "The remaining notes are on the crystal's structure and ground state.", "r²SCAN binds monovalent Cu in halides too weakly against divalent Cu and the metal, by 0.3 to 0.5 eV for each Cu atom in our tests against measurement. So it makes the real CuCl, CuBr and CuI unstable, and halides with less Cu too stable.", "r²SCAN+U can choose the wrong magnetic order, or give one to a crystal that really has none."], "caution": "Some of these results are doubtful; see the notes after them.", "structure": {"cell": {"a": 6.191, "c": 10.266}, "sites": [["Li", "2a", 0, 0, 0], ["Cu", "2a", 0, 0, 0.325], ["Mn", "2a", 0, 0, 0.6662], ["Cl", "4c", 0.1759, 0.1759, 0.4952], ["Cl", "4c", 0.1834, 0.1834, 0.8222], ["Cl", "4c", 0.1865, 0.1865, 0.171]], "relaxed_in": "r²SCAN+U (U = 1.7 eV on Mn)", "starting_structure": "a calculated one from the Alexandria database"}, "values": {"electron_mass_mₑ": 3.1, "electron_masses_by_direction_mₑ": {"in the ab plane": 4.2, "along c": 2.1}, "electron_density_of_states_mass_mₑ": 4.9, "effective_density_of_conduction_states_at_300_K_per_cm3": 2.7e+20, "conduction_bottom_at": "Z", "distance_to_the_next_conduction_band_of_its_spin_eV": 0.2, "hole_mass_mₑ": 2.3, "hole_masses_by_direction_mₑ": {"in the ab plane": 3.6, "along c": 1.4}, "hole_density_of_states_mass_mₑ": 5.7, "effective_density_of_valence_states_at_300_K_per_cm3": 3.4e+20, "valence_top_at": "near k = (0.34, 0.13, 0)", "distance_to_the_next_valence_band_of_its_spin_eV": 0.16}, "ground_state": {"method": "r²SCAN+U", "program": "dft", "energy_above_hull_meV_per_atom": 32, "magnetic_order": "antiferromagnetic"}, "notes_on_the_results": {"notes": ["The valence band comes within 0.02 eV of its top at a point near k = (0.33, 0.14, 0) too.", "The gap of these bands, 0.83 eV, is well under HSE06's, 2.15, but HSE06 can overstate the gaps of such compounds, so either may be the nearer.", "The remaining notes are on the crystal's structure and ground state.", "The crystal has moments on Cu, which has no U, and in our tests on such compounds the gap in r²SCAN+U was typically a third of HSE06's."], "on_the_method": {"known_error": "We have no test on magnets or on bands as narrow as its electrons', whose masses depend strongly on the functional and the U, and whose real carriers often hop as small polarons."}}, "run_times": {"this_property": ["r²SCAN+U single point with band energies, 6 runs (18 atoms, 100 k-points, spin-polarised): from 27 s (bands at 1 k-point) to 2.4 min (bands at 193 k-points) on 16 vCPUs (Intel Xeon), summing to 8.9 min.", "BoltzTraP2, band interpolation and Boltzmann transport (18 atoms, 12 bands, 420 irreducible k-points): 6 s on 4 vCPUs (AMD EPYC).", "Together these used 2.4 vCPU-hours."]}}